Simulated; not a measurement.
{"step": "CH3* → CH2* + H*", "covered_by": "CH3*, 12 in the cell, or 8.6 a nm²", "face": "Al₃Ta(110)", "about": "Part of a network of reactions for the thermal atomic layer deposition of Al3Ta on itself. The slab was cut from the crystal at rev-vdW-DF2's lattice (a = 3.846, c = 8.550 Å), and is 8.1 Å thick, with its lowest 57% of atoms held and Al outermost. In rev-vdW-DF2 it had the lowest surface energy of 23 endings of 9 low-index faces that aren't polar, each in its smallest cell, at chemical potentials midway between those of the film's equilibria with its two neighbouring solids. In rev-vdW-DF2's tests of this slab with Cl, CO and an adatom, a finer k-mesh than the energies' moved an energy of adsorption by up to 0.01 eV (0.7%), a wider cell (where the site was the same) by 0.01 eV (0.6%), and more held layers by 0.04 eV (2.3%), where the percentages are of those energies' mean size.", "method": "Plane-wave PAW DFT in our DFT code. rev-vdW-DF2 made the structures and vibrations, from starts that learned potentials proposed, and r²SCAN+rVV10, optB88-vdW and RPBE are single points on those structures. optB88-vdW is close kin to rev-vdW-DF2, so their agreement shows little. RPBE has no dispersion, so it binds large fragments too weakly, to the slab and to each other. A star marks what is adsorbed. Energies are electronic, with no zero-point energy unless they say so. PET-MAD ran with D3 dispersion. The slab is Al66Ta18, with its lowest 48 atoms held, in a cell of 1.40 nm² by 25 Å, with a dipole correction. Its k-mesh is 2×2 shifted for structures and 3×3 for energies, which are extrapolated from a Gaussian smearing of 0.2 eV. Each energy had a search for lower electronic states. rev-vdW-DF2's also tested for a magnet, and the other methods have spin only where it found one. In a bond or a structure the slab's atoms are marked (s) and the layer's (l), and z is from the slab's highest atom under the layer alone. Atoms count as bonded within 1.22 times the sum of their covalent radii plus 0.1 Å, and hollows of different stacking aren't told apart. Wavenumbers are with the slab held still, so by the reduced mass the stretch of a bond to one of its atoms is too low, by up to about half where that atom is much the lighter. The layer is held still too, so the stretch of a heavy atom's bond to one of its light atoms can be several times too low. The layer's copies are spectators, and whatever the equation names is added to them. Every structure has that same count, which stay whole on the slab but are arranged anew, and its energy is taken against the layer alone, as its own search arranged it, which needn't be the lowest way. What is added can squeeze the spectators into the rest of a small cell, which can cost more than on a wide face at this coverage. Only a metal atom that is added, bare or in a complex, may bond to spectators, and not if one of its ligands is their like. Any other bond to one counts as another species, and so as another step. Whether such a layer would form, or last at a process's temperature, isn't tested here. Each reactant and product is at its lowest found, in a cell of its own with the whole layer.", "the_layer_alone_in_rev-vdW-DF2": {"copies_by_their_bonds": {"C to 1 Al": 9, "C to 1 Al and 1 Ta; H to 1 Ta": 3}}, "search": "The learned potential PET-MAD began 18 scans and 40 guesses with the bonds half made, tried tops in 64 further arrangements of the spectators, and refined the lowest. DFT tried 3 of its lowest paths, and a lower one may exist. Moves between sites, of the spectators too, are taken to be faster than the step.", "known_errors": ["Against 15 barriers of small molecules on Ru, Rh, Ir and NiAl, derived from measurements (three are those of functionals that match molecular beams, one of them RPBE), the mean absolute error was 0.41 eV (46% of the mean size) in rev-vdW-DF2, 0.50 (55%) in r²SCAN+rVV10, 0.35 (39%) in optB88-vdW and 0.16 (18%) in RPBE. On average rev-vdW-DF2 put the 7 from the gas 0.56 eV (77%) too low, the 5 splittings on the surface 0.29 eV (31%) too low and the 3 recombinations 0.28 eV (22%) too high. In rev-vdW-DF2, 29 differences between them of over 0.2 eV (0.87 on average) were 58% off, and 86% had the right sign. So rev-vdW-DF2 missed our pass mark (0.2 eV and 25%, with differences under 50% off and 85% right in sign). RPBE met it. Trends between faces are barely tested. No measured case had a halogen, a precursor or a large ligand, or was on Mo or a silicide.", "That check is of clean faces. Among spectators only two values were checked, water's binding among O on Ru and CO's barrier to burning among O on Rh (with 0.44 of a layer, against the measured 0.5), and the mean absolute error was 0.18 eV (20% of the mean size) in rev-vdW-DF2, 0.33 (37%) in r²SCAN+rVV10, 0.18 (21%) in optB88-vdW and 0.27 (30%) in RPBE. These are too few for a pass.", "A lower arrangement may exist. A fragment that is no step's reactant has seldom had such a start.", "Of 161 random states and tops on covered faces, a search twice as long from another seed found one lower by over 0.1 eV for 29 (18%), by 1.12 eV at most, and only a higher one for 25. It found one for 1 of the 2 that had none.", "In 14 random cases with no spin in the narrower cells, VASP's r²SCAN+rVV10 gave the saddles' heights over their two ends within 0.008 eV of this program's on average (1.0% of their mean size), and 0.04 eV at worst."], "outcome": "The top is a saddle that was converged on DFT's forces, with a negative curvature along its mode. DFT relaxations from its two sides gave the structures before and after it. Those could stop at 0.05 eV/Å, so either may be a shelf and no true minimum.", "top_above_the_reactants_eV": {"covered": {"rev-vdW-DF2": 0.79, "r²SCAN+rVV10": 0.78, "optB88-vdW": 0.84, "RPBE": 0.9, "range": "0.12 eV, 15% of their mean size (0.06 eV without RPBE)"}, "clean": {"rev-vdW-DF2": 1.52, "r²SCAN+rVV10": 1.48, "optB88-vdW": 1.65, "RPBE": 1.81}}, "top_above_the_products_eV": {"covered": {"rev-vdW-DF2": 1.57, "r²SCAN+rVV10": 1.54, "optB88-vdW": 1.62, "RPBE": 1.71, "range": "0.17 eV, 11% of their mean size (0.08 eV without RPBE)"}, "clean": {"rev-vdW-DF2": 0.94, "r²SCAN+rVV10": 0.86, "optB88-vdW": 1.09, "RPBE": 1.08}}, "reaction_energy_eV": {"covered": {"rev-vdW-DF2": -0.78, "r²SCAN+rVV10": -0.75, "optB88-vdW": -0.78, "RPBE": -0.82, "range": "0.07 eV, 9% of their mean size (0.03 eV without RPBE)", "signs": "agree"}, "clean": {"rev-vdW-DF2": 0.58, "r²SCAN+rVV10": 0.62, "optB88-vdW": 0.56, "RPBE": 0.72}}, "rise_of_the_top_from_the_clean_face_eV": {"optB88-vdW": 0.5, "RPBE": 0.91, "signs": "agree"}, "rates": {"about": "By transition-state theory, at kT/h over the highest in free energy of the top and the two sides, with no tunnelling, diffusion or count of equivalent paths. Where two fragments meet, a constant is per site, and is to be multiplied by both coverages. The adsorbate's atoms vibrate harmonically on a rigid slab, with imaginary modes and those under 50 cm⁻¹ raised to that, which understates the entropy of what is loosely bound. They leave out the layer's own vibrations and the entropy of its arrangements.", "°C": [200, 300, 400], "forward": {"rev-vdW-DF2_zero_point_change_to_the_top_eV": -0.14, "rev-vdW-DF2_prefactor_over_the_top_at_300_°C_per_s": "4.2e+12", "log10_rate_constant_per_s": {"rev-vdW-DF2": [5.6, 6.9, 7.8], "r²SCAN+rVV10": [5.8, 7.0, 7.9], "optB88-vdW": [5.1, 6.5, 7.4], "RPBE": [4.6, 6.0, 7.0], "range": [1.2, 1.0, 0.9], "range_without_RPBE": [0.7, 0.5, 0.5]}}, "backward": {"rev-vdW-DF2_zero_point_change_to_the_top_eV": 0.02, "rev-vdW-DF2_prefactor_over_the_top_at_300_°C_per_s": "4.3e+12", "log10_rate_constant_per_s": {"rev-vdW-DF2": [-4.3, -1.4, 0.7], "r²SCAN+rVV10": [-4.0, -1.1, 1.0], "optB88-vdW": [-4.9, -1.9, 0.3], "RPBE": [-5.9, -2.6, -0.4], "range": [1.9, 1.5, 1.4], "range_without_RPBE": [0.9, 0.8, 0.7]}}}, "in_rev-vdW-DF2": {"apart": {"CH3*": "C to 1 Al", "CH2*": "C to 3 Al and 1 Ta", "H*": "H to 1 Ta"}, "along_the_path": {"before": {"eV_against_the_top_on_the_structures_mesh": -0.59, "parting_C1–H2_Å": 1.14, "bonded": "C to 1 Al and 1 Ta; H to 1 Ta"}, "top": {"eV_against_the_top_on_the_structures_mesh": 0.0, "parting_C1–H2_Å": 1.76, "bonded": "C to 1 Al and 1 Ta; H to 1 Al and 1 Ta"}, "after": {"eV_against_the_top_on_the_structures_mesh": -0.05, "parting_C1–H2_Å": 2.15, "bonded": "C to 1 Al and 1 Ta; H to 2 Al and 1 Ta"}}, "at_the_top": {"bonds_to_the_slab_Å": {"C1–Al(s)": [1.93], "C1–Ta(s)": [2.48], "H2–Ta(s)": [1.84], "H2–Al(s)": [1.94]}, "own_bonds_Å": {"C1–H3": 1.09, "C1–H4": 1.09}, "bader_charge_e": "not given, as its basins were doubtful", "work_function_eV": {"the_layer_alone": 4.65, "with_it": 4.62}, "wavenumbers_cm-1": "642i 241 318 491 578 645 809 891 1357 1658 3038 3095", "to_the_nearest_spectators_Å": ["H3–H(l) 1.82", "H4–C(l) 2.31", "H3–C(l) 2.48"], "structure_Å": "C1 0.00 0.00 0.80; H2 -0.87 1.43 0.27; H3 0.80 0.62 1.22; H4 -0.76 -0.13 1.58; Ta(s) -0.79 0.73 -1.44; Al(s) 0.47 -1.49 -0.34; Al(s) -2.15 2.77 -0.31; H(l) 2.61 0.57 1.30; C(l) -1.79 -2.16 1.99; C(l) 0.32 2.92 1.99"}}, "doubts": ["Some of these results are doubtful; see the notes after them."], "notes_on_the_results": {"doubts": ["In rev-vdW-DF2 1 of 3 starts of CH2* didn't stay as they were. The lowest of those moved an atom of the surface by 2.2 Å, 0.74 eV below the given state, which may be short-lived.", "In rev-vdW-DF2 1 of 5 starts of H* didn't stay as they were. The lowest of those moved an atom of the surface by 2.4 Å, 0.63 eV below the given state, which may be short-lived.", "In rev-vdW-DF2 the minimum just after the top is shallow, and lies about 1.52 eV above the products' own states. The way on from there wasn't followed, so the barrier may be too low."]}, "run_times": ["a search for a fragment's layers with the learned potential PET-MAD (172 atoms): 5,309 s on 16 vCPUs (AMD EPYC).", "anneals by molecular dynamics, and relaxations with a learned potential, and not DFT (132 atoms): 122 s on one shared H100.", "relaxations with a learned potential, and not DFT (132 atoms): 1 s on one shared H100.", "rev-vdW-DF2 relaxation of a slab in our DFT code, 5 runs (132 atoms): 141 to 228 s each on 16 vCPUs (AMD EPYC).", "rev-vdW-DF2 single point on a slab in our DFT code, with a search for lower electronic states, 3 runs (132 to 136 atoms): 26 to 596 s each on 16 vCPUs (AMD EPYC, Intel Xeon).", "a search for a fragment's poses with the learned potential PET-MAD (88 atoms): 122 s on 16 vCPUs (Intel Xeon).", "a search for a step's saddles with the learned potential PET-MAD, 2 runs (88 to 136 atoms): 1,249 to 3,343 s each on 16 vCPUs (AMD EPYC, Intel Xeon).", "a search for a fragment's poses among spectators with the learned potential PET-MAD (136 atoms): 777 s on 16 vCPUs (AMD EPYC).", "rev-vdW-DF2 search for a saddle and its ends in our DFT code, with the learned potential PET-MAD choosing the steps, 2 runs (136 atoms): 1,363 to 7,705 s each on 16 vCPUs (AMD EPYC).", "r²SCAN+rVV10 single point on a slab in our DFT code, with a search for lower electronic states, 2 runs (132 to 136 atoms): 181 to 343 s each on 16 vCPUs (AMD EPYC, Intel Xeon).", "optB88-vdW single point on a slab in our DFT code, with a search for lower electronic states, 2 runs (132 to 136 atoms): 53 to 86 s each on 16 vCPUs (AMD EPYC).", "RPBE single point on a slab in our DFT code, with a search for lower electronic states, 2 runs (132 to 136 atoms): 79 to 116 s each on 16 vCPUs (AMD EPYC, Intel Xeon).", "rev-vdW-DF2 relaxation of a held top in our DFT code, with the learned potential PET-MAD choosing the steps (136 atoms): 520 s on 16 vCPUs (Intel Xeon).", "rev-vdW-DF2 force constants of an adsorbate by finite differences in our DFT code (136 atoms): 1,260 s on 16 vCPUs (Intel Xeon)."]}